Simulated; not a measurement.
{"formula": "ZnRh3O6", "space_group": "Cmmm", "property": "relaxed structure and formation energy", "method": {"name": "r²SCAN", "program": "dft", "known_error": "On oxides and halides in our tests, it missed measured formation enthalpies by 0.07 eV per atom and volumes by 1% on average. Its competing phases and elements may have used any of our builds. Put on one zero, their energies agreed within 0.13 meV per atom in nine of ten, but about one magnetic run in fifty ended in another state."}, "notes": ["A learned potential took the relaxation's first steps, and DFT finished it. No distortion of lower symmetry was looked for, except any that an order of spins or orbitals brings, so the crystal may be unstable against one.", "The hull is built from a list of measured and predicted phases of these elements, in the same method. Most of those were relaxed by a learned potential and then loosely by DFT, which in a few left the potential's cell as it was.", "In our tests the cohesive energies of 22 transition metals missed by 0.4 eV per atom on average, and a compound carries its elements' errors in proportion.", "The states at the Fermi level are averaged over about 0.1 eV.", "A label such as Rh1 counts that element's sites, in the structure's order.", "The formation energy is relative to hcp Zn, fcc Rh and O₂ molecules.", "Our list of phases has no other structure of this formula, so none was compared.", "Without a U, r²SCAN can turn an insulating oxide or halide with moments into a metal.", "r²SCAN can give a metal moments that are too large, or that the real one lacks, and can choose the wrong order."], "caution": "Some of these results are doubtful; see the notes after them.", "values": {"formation_energy_eV_per_atom": -0.988, "energy_above_hull_meV_per_atom": 100, "cohesive_energy_eV_per_atom": 4.47, "band_gap_eV": 0.0, "states_at_fermi_level_per_eV_per_atom": 0.48, "unenhanced_sommerfeld_coefficient_mJ_per_K2_per_mol_of_atoms": 1.12, "density_g_per_cm3": 7.14, "volume_Å3_per_atom": 10.93, "magnetic_order": "ferromagnetic", "kind_of_order_is_decided_in_this_method": false, "net_moment_μB_per_formula_unit": 0.27, "dimensions_of_bonding": 3, "is_polar": false, "nearest_neighbours_Å": {"Rh–O": 1.9, "Zn–O": 2.1}, "neighbours": {"Zn": "8 O (4 at 2.10 and 4 at 2.62 Å)", "Rh1": "4 O at 1.90 Å and 2 Rh at 3.06 Å [RhO₄ square]", "Rh2": "6 O (4 at 1.96 and 2 at 2.08 Å) [RhO₆ octahedron, angles 78 to 102°]", "O1": "2 Rh at 2.08 Å and 2 Zn at 2.10 Å", "O2": "3 Rh (1 at 1.90 and 2 at 1.96 Å) and 1 Zn at 2.62 Å"}, "shortest_distances_of_other_pairs_Å": {"Zn–Zn": 3.06, "Zn–Rh": 3.43}, "lowest_mixture_of_other_formulas": [{"formula": "ZnRh2O4", "space_group": "Fd-3m", "share_of_atoms": 0.7, "formation_energy_eV_per_atom": -1.145, "structure_is_from": "the Materials Project"}, {"formula": "RhO2", "space_group": "P4_2/mnm", "share_of_atoms": 0.3, "formation_energy_eV_per_atom": -0.956, "structure_is_from": "the Materials Project"}], "energy_above_that_mixture_meV_per_atom": 100}, "structure": {"cell": {"a": 7.162, "b": 9.987, "c": 3.055}, "sites": [["Zn", "2a", 0, 0, 0], ["Rh", "2b", 0.5, 0, 0], ["Rh", "4f", 0.25, 0.25, 0.5], ["O", "4j", 0, 0.1445, 0.5], ["O", "8p", 0.1862, 0.3647, 0]], "relaxed_in": "r²SCAN", "before_relaxation": {"source": "a calculated one from the Alexandria database", "space_group": "Cmmm", "cell": {"a": 7.287, "b": 10.12, "c": 3.101}, "sites": [["Zn", "2a", 0, 0, 0], ["Rh", "2b", 0.5, 0, 0], ["Rh", "4f", 0.25, 0.25, 0.5], ["O", "4j", 0, 0.1442, 0.5], ["O", "8p", 0.1858, 0.3644, 0]]}}, "notes_on_the_results": {"notes": ["Through its 8 O, Zn shares edges with 2 Zn and 10 Rh. Through its 4 O, Rh1 shares edges with 2 Zn, and corners with 8 Rh (Rh–O–Rh 125°). Through its 6 O, Rh2 shares edges with 4 Zn and 2 Rh, and corners with 6 Rh (Rh–O–Rh 119 to 125°).", "The magnetic order is undecided, since the lowest states are too close to rank with confidence."]}, "run_times": {"relaxation_and_ground_state": ["The learned potential PET-MAD, first guess at the structure, which DFT may not use (10 atoms): 13 s on 4 vCPUs (AMD EPYC).", "r²SCAN single point, 6 runs (10 atoms): from 10 s (288 k-points, light settings) to 17 s (784 k-points) on 4 vCPUs (AMD EPYC), summing to 85 s.", "r²SCAN single point, 5 runs (spin-polarised): from 9 s (10 atoms, 288 k-points, light settings) to 16 s (10 atoms, 784 k-points) on 16 vCPUs (AMD EPYC), summing to 54 s.", "r²SCAN relaxation (10 atoms, 360 k-points, spin-polarised, 6 steps): 16 s on 16 vCPUs (AMD EPYC).", "r²SCAN single point with band energies (10 atoms, 784 k-points, bands at 322 k-points, spin-polarised): 21 s on 16 vCPUs (AMD EPYC).", "Together these used 31 vCPU-minutes."]}}